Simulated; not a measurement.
{"formula": "Cd2SbBr", "space_group": "I-42d", "property": "Bader charges", "method": {"name": "r²SCAN+rVV10, with Bader's analysis of the density", "program": "our DFT code", "known_error": "In our tests on over 100 crystals, our DFT code's and VASP's mean charges of an element differed by 0.01 e in the median, and by about 0.3 e at most, in perchlorates, where our DFT code's match a calculation with all the electrons."}, "notes": ["A Bader charge is not an oxidation state: in a salt it's usually smaller, and in an alloy it also counts how the atoms share the space.", "Our own script averages the atoms' charges, and gives any maximum of the density on a bond between two like atoms of a non-metal or metalloid to those atoms.", "The values leave out spin–orbit coupling.", "The remaining notes are on the crystal's structure and ground state.", "Without spin–orbit coupling, a narrow gap in r²SCAN+rVV10 of a compound of Sb, Te, Hg or Tl can be too wide as well as too narrow."], "values": {"mean_charges_e": {"Cd": 0.53, "Sb": -0.46, "Br": -0.61}, "mean_basin_volumes_Å3": {"Cd": 27.1, "Sb": 43.0, "Br": 39.2}}, "structure": {"cell": {"a": 6.318, "c": 13.671}, "sites": [["Cd", "8d", 0.2238, 0.25, 0.125], ["Sb", "4a", 0, 0, 0], ["Br", "4b", 0, 0, 0.5]], "relaxed_in": "r²SCAN+rVV10", "starting_structure": "a calculated one from the Alexandria database"}, "ground_state": {"method": "r²SCAN+rVV10", "program": "our DFT code", "energy_above_hull_meV_per_atom": 77, "magnetic_order": "none"}, "run_times": {"this_property": ["Our DFT code, r²SCAN+rVV10 single point with Bader charges (8 atoms, 147 k-points): 26 s on 4 vCPUs (AMD EPYC)."]}}